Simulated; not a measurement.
{"step": "CH2CH* → CH2* + CH*", "face": "tetragonal WSi₂(112)", "about": "Part of a network of reactions for the thermal atomic layer deposition of WSi2 on itself. The slab was cut from the crystal at rev-vdW-DF2's lattice (a = 3.226, c = 7.858 Å), and is 8.4 Å thick, with its lowest 57% of atoms held and Si outermost. In rev-vdW-DF2 it had the lowest surface energy of 19 endings of 9 low-index faces that aren't polar, each in its smallest cell, at chemical potentials midway between those of the film's equilibria with its two neighbouring solids. In rev-vdW-DF2's tests of this slab with Cl, CO and an adatom, a finer k-mesh than the energies' moved an energy of adsorption by up to 0.005 eV (0.3%), a wider cell (where the site was the same) by 0.04 eV (2.4%), and more held layers by 0.09 eV (5.5%), where the percentages are of those energies' mean size. Its outer atoms shift off their symmetric places, in patterns that lie within 0.02 eV a cell of one another. The film is taken to be this form of the crystal, though it may grow in another, or be amorphous.", "method": "Plane-wave PAW DFT in our DFT code. rev-vdW-DF2 made the structures and vibrations, from starts that learned potentials proposed, and r²SCAN+rVV10, optB88-vdW and RPBE are single points on those structures. optB88-vdW is close kin to rev-vdW-DF2, so their agreement shows little, and RPBE has no dispersion, so it binds large fragments too weakly. A star marks what is adsorbed. Each fragment is alone in its cell on a clean face, where a film that grows is crowded and rough. Energies are electronic, with no zero-point energy unless they say so. The slab is W24Si60, with its lowest 48 atoms held, in a cell of 1.24 nm² by 25 Å, with a dipole correction. Its k-mesh is 2×2 shifted for structures and 3×3 for energies, which are extrapolated from a Gaussian smearing of 0.2 eV. Each energy had a search for lower electronic states. rev-vdW-DF2's also tested for a magnet, and the other methods have spin only where it found one. Wavenumbers are with the slab held still, so by the reduced mass the stretch of a bond to one of its atoms is too low, by up to about half where that atom is much the lighter. Reactants and products are each at their lowest found, and apart, from runs that aren't among those timed here. Atoms count as bonded within 1.22 times the sum of their covalent radii plus 0.1 Å, and hollows of different stacking aren't told apart.", "search": "The learned potential PET-MAD began 18 scans and 40 guesses with the bonds half made, and refined the lowest, which it also tried at 24 other places. Another learned potential climbed from 32 copies of the lowest tops. DFT tried 1 of the lowest paths, and a lower one may exist. Moves between sites and conformers are taken to be faster than the step. One calculator jumped between all these structures, which is the likely cause of any warning on its trajectory's energy.", "known_errors": ["Against 15 barriers of small molecules on Ru, Rh, Ir and NiAl, derived from measurements (three are those of functionals that match molecular beams, one of them RPBE), the mean absolute error was 0.41 eV (46% of the mean size) in rev-vdW-DF2, 0.50 (55%) in r²SCAN+rVV10, 0.35 (39%) in optB88-vdW and 0.16 (18%) in RPBE. On average rev-vdW-DF2 put the 7 from the gas 0.56 eV (77%) too low, the 5 splittings on the surface 0.29 eV (31%) too low and the 3 recombinations 0.28 eV (22%) too high. In rev-vdW-DF2, 29 differences between them of over 0.2 eV (0.87 on average) were 58% off, and 86% had the right sign. So rev-vdW-DF2 missed our pass mark (0.2 eV and 25%, with differences under 50% off and 85% right in sign). RPBE met it. Trends between faces are barely tested. No measured case had a halogen, a precursor or a large ligand, or was on Mo or a silicide.", "A random 162 steps were searched again on PET-MAD alone, about three times as hard and from another seed. In rev-vdW-DF2 its top was over 0.1 eV lower (about 14% of a typical barrier) in 24, and that much higher in 11. Only 10 of the lower ones were converged saddles that lead to the products, and those were at most 0.5 eV lower.", "As a test of the program alone, VASP made r²SCAN+rVV10 single points on the same structures for 1099 steps of smaller fragments without spin. Its barriers differed from our DFT code's by a mean 0.004 eV (0.6% of their mean size), and by at most 0.03."], "outcome": "The top is a saddle that was converged on DFT's forces, with a negative curvature along its mode. DFT relaxations from its two sides gave the structures before and after it. Those could stop at 0.05 eV/Å, so either may be a shelf and no true minimum.", "top_above_the_reactants_eV": {"rev-vdW-DF2": 0.81, "r²SCAN+rVV10": 0.79, "optB88-vdW": 0.87, "RPBE": 0.9, "range": "0.11 eV, 13% of their mean size (0.08 eV without RPBE)"}, "reaction_energy_eV": {"rev-vdW-DF2": -0.34, "r²SCAN+rVV10": -0.48, "optB88-vdW": -0.34, "RPBE": -0.26, "range": "0.22 eV, 62% of their mean size (0.14 eV without RPBE)", "signs": "agree"}, "rates": {"about": "By transition-state theory, at kT/h over the highest in free energy of the top and the two sides, with no tunnelling, diffusion or count of equivalent paths. Where two fragments meet, a constant is per site, and is to be multiplied by both coverages. The adsorbate's atoms vibrate harmonically on a rigid slab, with imaginary modes and those under 50 cm⁻¹ raised to that, which understates the entropy of what is loosely bound.", "°C": [200, 300, 400], "forward": {"rev-vdW-DF2_zero_point_change_to_the_top_eV": -0.07, "rev-vdW-DF2_prefactor_over_the_top_at_300_°C_per_s": "9.6e+12", "log10_rate_constant_per_s": {"rev-vdW-DF2": [5.0, 6.5, 7.5], "r²SCAN+rVV10": [5.2, 6.6, 7.6], "optB88-vdW": [4.3, 5.9, 7.0], "RPBE": [4.1, 5.7, 6.8], "range": [1.1, 0.9, 0.8], "range_without_RPBE": [0.9, 0.7, 0.6]}}, "backward": {"rev-vdW-DF2_zero_point_change_to_the_top_eV": -0.01, "rev-vdW-DF2_prefactor_over_the_top_at_300_°C_per_s": "9.0e+12", "log10_rate_constant_per_s": {"rev-vdW-DF2": [0.9, 3.0, 4.5], "r²SCAN+rVV10": [-0.4, 1.9, 3.6], "optB88-vdW": [0.2, 2.4, 4.0], "RPBE": [0.7, 2.9, 4.4], "range": [1.3, 1.1, 0.9], "range_without_RPBE": [1.3, 1.1, 0.9]}}}, "in_rev-vdW-DF2": {"apart": {"CH2CH*": "C to 2 Si; C to 1 Si", "CH2*": "C to 2 Si", "CH*": "C to 2 Si and 1 W"}, "along_the_path": {"before": {"eV_against_the_top_on_the_structures_mesh": -0.09, "parting_C1–C3_Å": 1.44, "bonded": "C to 1 Si and 1 W; C to 1 W"}, "top": {"eV_against_the_top_on_the_structures_mesh": 0.0, "parting_C1–C3_Å": 1.82, "bonded": "C to 2 Si and 1 W; C to 1 Si and 1 W"}, "after": {"eV_against_the_top_on_the_structures_mesh": -0.71, "parting_C1–C3_Å": 2.65, "bonded": "C to 2 Si and 1 W; C to 1 Si and 1 W"}}, "at_the_top": {"bonds_to_the_slab_Å": {"C1–Si(s)": [1.95, 1.96], "C1–W(s)": [2.29], "C3–Si(s)": [1.96], "C3–W(s)": [2.4]}, "own_bonds_Å": {"C1–H2": 1.1, "C1–C3": 1.82, "C3–H4": 1.1, "C3–H5": 1.1}, "bader_charge_e": -1.88, "bader_charges_e": {"C1": -1.35, "H2": 0.09, "C3": -0.72, "H4": 0.06, "H5": 0.05}, "work_function_eV": {"clean": 4.63, "with_it": 4.22}, "d_band_centre_of_the_bonded_atoms_when_clean_eV": -0.31, "largest_move_of_a_slab_atom_Å": 0.59, "wavenumbers_cm-1": "342i 202 327 426 506 547 696 729 971 1039 1052 1325 2950 3003 3033", "structure_Å": "C1 0.00 0.00 0.66; H2 0.41 -0.19 1.66; C3 -1.65 -0.64 1.07; H4 -1.32 -1.56 1.57; H5 -2.02 0.11 1.78; W(s) -1.29 -0.04 -1.23; Si(s) 1.23 -0.95 -0.50; Si(s) 0.13 1.87 0.11; Si(s) -3.13 -1.31 -0.04"}}, "doubts": ["Some of these results are doubtful; see the notes after them."], "notes_on_the_results": {"doubts": ["CH2* moves distant atoms of the slab by up to 0.41 Å, so its energy may include a change of the face itself.", "CH* moves distant atoms of the slab by up to 0.43 Å, so its energy may include a change of the face itself.", "The top moves distant atoms of the slab by up to 0.46 Å, so its energy may include a change of the face itself."]}, "run_times": ["a search for a fragment's poses with the learned potential PET-MAD (89 atoms): 178 s on 16 vCPUs (AMD EPYC).", "a search for a step's saddles with the learned potential PET-MAD (89 atoms): 1,865 s on 16 vCPUs (Intel Xeon).", "rev-vdW-DF2 search for a saddle and its ends in our DFT code, with the learned potential PET-MAD choosing the steps (89 atoms): 516 s on 16 vCPUs (AMD EPYC).", "rev-vdW-DF2 relaxation of a slab in our DFT code (84 atoms): 26 s on 16 vCPUs (AMD EPYC).", "rev-vdW-DF2 single point on a slab in our DFT code, with a search for lower electronic states, 3 runs (84 to 89 atoms): 16 to 747 s each on 16 vCPUs (AMD EPYC, Intel Xeon).", "r²SCAN+rVV10 single point on a slab in our DFT code, with a search for lower electronic states, 2 runs (84 to 89 atoms): 82 to 111 s each on 16 vCPUs (AMD EPYC).", "optB88-vdW single point on a slab in our DFT code, with a search for lower electronic states, 2 runs (84 to 89 atoms): 29 to 68 s each on 16 vCPUs (AMD EPYC, Intel Xeon).", "RPBE single point on a slab in our DFT code, with a search for lower electronic states, 2 runs (84 to 89 atoms): 19 to 38 s each on 16 vCPUs (AMD EPYC).", "searches for saddles and their ends with a learned potential, and not DFT (89 atoms): 17 s on one shared H100.", "rev-vdW-DF2 force constants of an adsorbate by finite differences in our DFT code (89 atoms): 1,090 s on 16 vCPUs (Intel Xeon)."]}